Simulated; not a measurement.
{"series": "Crystals in P4/nmm with 2 Hf and 2 X in the primitive cell: Hall coefficients", "what_changes": "the element X, and at times its site or the structure's type", "about": "These values are gathered from the members' own records, and the series may have further members that aren't given here. A pair of members is compared in the methods that have both. The methods disagree on it if two put it in opposite orders, each by more than any stated margin, and it's otherwise too close to tell if one is within that margin. Signs are counted likewise. A percentage is null where the mean size is within the margin. Agreement between methods doesn't show that they're right.", "quantities": [{"quantity": "the mean weak-field Hall coefficient at 295 K, for equal mean free paths, in 1e-10 m³/C", "methods_and_checks": ["Plane-wave PAW DFT, on perfect crystals at zero pressure, some of which may really be disordered, or stable only at another pressure or temperature. The main method is r²SCAN. Every method takes the main one's 0 K lattice. The transport is semiclassical, and the scattering isn't calculated: all states are assumed to have equal paths. The mean is a third of the Hall tensor's trace, and is negative for electrons. Our Hall coefficients missed their lab check, which was fixed beforehand for equal paths. In 15 nonmagnetic compounds at room temperature, two of them silicides and none an aluminide, the main method's differed from the measured ones by a median 59%, with one sign wrong, and 5 of 14 elements' signs were wrong too. For equal times the compounds' differed by 57%, with no sign wrong. With the phonons' own scattering they differed by 39%, with no sign wrong, in the 14 that gave a value. Most of the measurements are of films or were read off figures, and three doubtful ones were left out. Other studies of three of our worst misses, which we looked for only afterwards, differ from those used by up to tenfold and lie nearer to ours, so these figures may overstate our errors up to twofold."], "members": [{"member": "HfAg (P4/nmm)", "note": "In HSE06 the program warned of a possible lower state, with a gap or unpaired spins, though true metals can get that warning too. None was searched for. For a field along at least one axis, the Hall coefficient's sign depends on the scattering.", "r²SCAN": 1.16, "PBEsol": 0.975, "LAK": 1.38, "HSE06": 1.08, "r²SCAN with spin–orbit coupling": 1.21}, {"member": "HfCd (P4/nmm)", "note": "In HSE06 the program warned of a possible lower state, with a gap or unpaired spins, though true metals can get that warning too. None was searched for. For a field along at least one axis, the Hall coefficient's sign depends on the scattering.", "r²SCAN": 3.31, "PBEsol": 2.99, "LAK": 3.23, "HSE06": 3.11, "r²SCAN with spin–orbit coupling": 3.31}, {"member": "HfAu (P4/nmm)", "note": "In HSE06 the program warned of a possible lower state, with a gap or unpaired spins, though true metals can get that warning too. None was searched for. For a field along at least one axis, the Hall coefficient's sign depends on the scattering.", "r²SCAN": 0.655, "PBEsol": 0.987, "LAK": 1.23, "HSE06": 1.05, "r²SCAN with spin–orbit coupling": 1.04}], "agreement": {"margin": 0.05, "all methods": {"on_each_member's_sign": {"agree": 3, "disagree": 0}, "on_each_pair's_order": {"agree": 2, "disagree": 0, "too_close_to_tell": 1}}, "PBEsol against r²SCAN": {"on_each_member's_sign": {"agree": 3, "disagree": 0}, "on_each_pair's_order": {"agree": 2, "disagree": 0, "too_close_to_tell": 1}, "mean_difference": -0.0577, "mean_absolute_difference_as_percent_of_the_mean_size": 16.3, "mean_absolute_difference_in_changes_between_members_as_percent_of_their_mean_size": 24.6}, "LAK against r²SCAN": {"on_each_member's_sign": {"agree": 3, "disagree": 0}, "on_each_pair's_order": {"agree": 3, "disagree": 0}, "mean_difference": 0.238, "mean_absolute_difference_as_percent_of_the_mean_size": 17.1, "mean_absolute_difference_in_changes_between_members_as_percent_of_their_mean_size": 24.7}, "HSE06 against r²SCAN": {"on_each_member's_sign": {"agree": 3, "disagree": 0}, "on_each_pair's_order": {"agree": 2, "disagree": 0, "too_close_to_tell": 1}, "mean_difference": 0.0383, "mean_absolute_difference_as_percent_of_the_mean_size": 13.2, "mean_absolute_difference_in_changes_between_members_as_percent_of_their_mean_size": 22.4}, "r²SCAN with spin–orbit coupling against r²SCAN": {"on_each_member's_sign": {"agree": 3, "disagree": 0}, "on_each_pair's_order": {"agree": 3, "disagree": 0}, "mean_difference": 0.145, "mean_absolute_difference_as_percent_of_the_mean_size": 8.5, "mean_absolute_difference_in_changes_between_members_as_percent_of_their_mean_size": 14.5}}}, {"quantity": "the mean weak-field Hall coefficient at 295 K, for equal relaxation times, in 1e-10 m³/C", "methods_and_checks": ["Plane-wave PAW DFT, on perfect crystals at zero pressure, some of which may really be disordered, or stable only at another pressure or temperature. The main method is r²SCAN. Every method takes the main one's 0 K lattice. The transport is semiclassical, and the scattering isn't calculated: all states are assumed to have equal times. The mean is a third of the Hall tensor's trace, and is negative for electrons. Our Hall coefficients missed their lab check, which was fixed beforehand for equal paths. In 15 nonmagnetic compounds at room temperature, two of them silicides and none an aluminide, the main method's differed from the measured ones by a median 59%, with one sign wrong, and 5 of 14 elements' signs were wrong too. For equal times the compounds' differed by 57%, with no sign wrong. With the phonons' own scattering they differed by 39%, with no sign wrong, in the 14 that gave a value. Most of the measurements are of films or were read off figures, and three doubtful ones were left out. Other studies of three of our worst misses, which we looked for only afterwards, differ from those used by up to tenfold and lie nearer to ours, so these figures may overstate our errors up to twofold."], "members": [{"member": "HfAg (P4/nmm)", "note": "In HSE06 the program warned of a possible lower state, with a gap or unpaired spins, though true metals can get that warning too. None was searched for. For a field along at least one axis, the Hall coefficient's sign depends on the scattering.", "r²SCAN": 0.337, "PBEsol": 0.617, "LAK": -0.026, "HSE06": -0.197, "r²SCAN with spin–orbit coupling": 0.218}, {"member": "HfCd (P4/nmm)", "note": "In HSE06 the program warned of a possible lower state, with a gap or unpaired spins, though true metals can get that warning too. None was searched for. For a field along at least one axis, the Hall coefficient's sign depends on the scattering.", "r²SCAN": 3.52, "PBEsol": 3.37, "LAK": 4.28, "HSE06": 3.85, "r²SCAN with spin–orbit coupling": 3.56}, {"member": "HfAu (P4/nmm)", "note": "In HSE06 the program warned of a possible lower state, with a gap or unpaired spins, though true metals can get that warning too. None was searched for. For a field along at least one axis, the Hall coefficient's sign depends on the scattering.", "r²SCAN": 0.039, "PBEsol": -0.16, "LAK": 0.458, "HSE06": 0.293, "r²SCAN with spin–orbit coupling": 0.339}], "agreement": {"margin": 0.05, "all methods": {"on_each_member's_sign": {"agree": 1, "disagree": 2}, "on_each_pair's_order": {"agree": 2, "disagree": 1}}, "PBEsol against r²SCAN": {"on_each_member's_sign": {"agree": 2, "disagree": 0, "too_close_to_tell": 1}, "on_each_pair's_order": {"agree": 3, "disagree": 0}, "mean_difference": -0.023, "mean_absolute_difference_as_percent_of_the_mean_size": 16.1, "mean_absolute_difference_in_changes_between_members_as_percent_of_their_mean_size": 13.8}, "LAK against r²SCAN": {"on_each_member's_sign": {"agree": 1, "disagree": 0, "too_close_to_tell": 2}, "on_each_pair's_order": {"agree": 2, "disagree": 1}, "mean_difference": 0.272, "mean_absolute_difference_as_percent_of_the_mean_size": 39.6, "mean_absolute_difference_in_changes_between_members_as_percent_of_their_mean_size": 32.3}, "HSE06 against r²SCAN": {"on_each_member's_sign": {"agree": 1, "disagree": 1, "too_close_to_tell": 1}, "on_each_pair's_order": {"agree": 2, "disagree": 1}, "mean_difference": 0.0167, "mean_absolute_difference_as_percent_of_the_mean_size": 28.7, "mean_absolute_difference_in_changes_between_members_as_percent_of_their_mean_size": 24.8}, "r²SCAN with spin–orbit coupling against r²SCAN": {"on_each_member's_sign": {"agree": 2, "disagree": 0, "too_close_to_tell": 1}, "on_each_pair's_order": {"agree": 2, "disagree": 1}, "mean_difference": 0.0737, "mean_absolute_difference_as_percent_of_the_mean_size": 11.8, "mean_absolute_difference_in_changes_between_members_as_percent_of_their_mean_size": 12.0}}}, {"quantity": "the mean weak-field Hall coefficient at 295 K, for the phonons' own scattering, in 1e-10 m³/C", "methods_and_checks": ["Plane-wave PAW DFT, on perfect crystals at zero pressure, some of which may really be disordered, or stable only at another pressure or temperature. The main method is r²SCAN. The linearised Boltzmann equation was solved at 295 K, at each functional's own 0 K lattice and without spin–orbit coupling, with harmonic phonons and their couplings from density-functional perturbation theory. It leaves out thermal expansion, anharmonicity, defects and all other scattering. The mean is a third of the Hall tensor's trace, and is negative for electrons. Our Hall coefficients missed their lab check, which was fixed beforehand for equal paths. In 15 nonmagnetic compounds at room temperature, two of them silicides and none an aluminide, the main method's differed from the measured ones by a median 59%, with one sign wrong, and 5 of 14 elements' signs were wrong too. For equal times the compounds' differed by 57%, with no sign wrong. With the phonons' own scattering they differed by 39%, with no sign wrong, in the 14 that gave a value. Most of the measurements are of films or were read off figures, and three doubtful ones were left out. Other studies of three of our worst misses, which we looked for only afterwards, differ from those used by up to tenfold and lie nearer to ours, so these figures may overstate our errors up to twofold."], "members": [{"member": "HfAg (P4/nmm)", "note": "In HSE06 the program warned of a possible lower state, with a gap or unpaired spins, though true metals can get that warning too. None was searched for.", "r²SCAN": 0.971, "PBEsol": 1.35, "RPBE": 1.27}, {"member": "HfCd (P4/nmm)", "note": "In HSE06 the program warned of a possible lower state, with a gap or unpaired spins, though true metals can get that warning too. None was searched for. In PBEsol the resistivity hadn't converged with the scattering's mesh. In PBEsol the program warned that its phonons hadn't converged with their meshes.", "r²SCAN": 4.59, "PBEsol": 5.51, "RPBE": 4.23}, {"member": "HfAu (P4/nmm)", "note": "In HSE06 the program warned of a possible lower state, with a gap or unpaired spins, though true metals can get that warning too. None was searched for.", "r²SCAN": 0.564, "PBEsol": 0.464, "RPBE": 0.467}], "agreement": {"margin": 0.05, "all methods": {"on_each_member's_sign": {"agree": 3, "disagree": 0}, "on_each_pair's_order": {"agree": 3, "disagree": 0}}, "PBEsol against r²SCAN": {"on_each_member's_sign": {"agree": 3, "disagree": 0}, "on_each_pair's_order": {"agree": 3, "disagree": 0}, "mean_difference": 0.4, "mean_absolute_difference_as_percent_of_the_mean_size": 22.8, "mean_absolute_difference_in_changes_between_members_as_percent_of_their_mean_size": 25.3}, "RPBE against r²SCAN": {"on_each_member's_sign": {"agree": 3, "disagree": 0}, "on_each_pair's_order": {"agree": 3, "disagree": 0}, "mean_difference": -0.0527, "mean_absolute_difference_as_percent_of_the_mean_size": 12.3, "mean_absolute_difference_in_changes_between_members_as_percent_of_their_mean_size": 16.4}}}, {"quantity": "the transverse magnetoresistance at 295 K, in 10 T and for a path of 10 nm, in %", "methods_and_checks": ["Plane-wave PAW DFT, on perfect crystals at zero pressure, some of which may really be disordered, or stable only at another pressure or temperature. The main method is r²SCAN. Every method takes the main one's 0 K lattice. The transport is semiclassical, and the scattering isn't calculated: all states are assumed to have equal paths. It's a mean over three axes at right angles, and has no lab check."], "members": [{"member": "HfAg (P4/nmm)", "note": "In HSE06 the program warned of a possible lower state, with a gap or unpaired spins, though true metals can get that warning too. None was searched for.", "r²SCAN": 0.71, "PBEsol": 0.53, "LAK": 0.79, "HSE06": 0.81, "r²SCAN with spin–orbit coupling": 0.78}, {"member": "HfCd (P4/nmm)", "note": "In HSE06 the program warned of a possible lower state, with a gap or unpaired spins, though true metals can get that warning too. None was searched for.", "r²SCAN": 0.97, "PBEsol": 1.0, "LAK": 0.91, "HSE06": 0.93, "r²SCAN with spin–orbit coupling": 1.1}, {"member": "HfAu (P4/nmm)", "note": "In HSE06 the program warned of a possible lower state, with a gap or unpaired spins, though true metals can get that warning too. None was searched for.", "r²SCAN": 0.44, "PBEsol": 0.6, "LAK": 0.38, "HSE06": 0.4, "r²SCAN with spin–orbit coupling": 0.64}], "agreement": {"margin": 0.01, "all methods": {"on_each_member's_sign": {"agree": 3, "disagree": 0}, "on_each_pair's_order": {"agree": 2, "disagree": 1}}, "PBEsol against r²SCAN": {"on_each_member's_sign": {"agree": 3, "disagree": 0}, "on_each_pair's_order": {"agree": 2, "disagree": 1}, "mean_difference": 0.00333, "mean_absolute_difference_as_percent_of_the_mean_size": 17.5, "mean_absolute_difference_in_changes_between_members_as_percent_of_their_mean_size": 64.2}, "LAK against r²SCAN": {"on_each_member's_sign": {"agree": 3, "disagree": 0}, "on_each_pair's_order": {"agree": 3, "disagree": 0}, "mean_difference": -0.0133, "mean_absolute_difference_as_percent_of_the_mean_size": 9.4, "mean_absolute_difference_in_changes_between_members_as_percent_of_their_mean_size": 26.4}, "HSE06 against r²SCAN": {"on_each_member's_sign": {"agree": 3, "disagree": 0}, "on_each_pair's_order": {"agree": 3, "disagree": 0}, "mean_difference": 0.00667, "mean_absolute_difference_as_percent_of_the_mean_size": 8.5, "mean_absolute_difference_in_changes_between_members_as_percent_of_their_mean_size": 26.4}, "r²SCAN with spin–orbit coupling against r²SCAN": {"on_each_member's_sign": {"agree": 3, "disagree": 0}, "on_each_pair's_order": {"agree": 3, "disagree": 0}, "mean_difference": 0.133, "mean_absolute_difference_as_percent_of_the_mean_size": 18.9, "mean_absolute_difference_in_changes_between_members_as_percent_of_their_mean_size": 24.5}}}]}